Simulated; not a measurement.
{"formula": "MgZr3N4", "space_group": "I4/mmm", "property": "shifts of the vibrations at Γ with pressure", "method": {"name": "harmonic modes at Γ, from force constants by perturbation theory in r²SCAN, in cells with 2% less and more volume, with the shape and atoms relaxed", "program": "The DFT code, with our own scripts for the modes and their slopes", "known_error": "In our only test on a metal, Sb, the slope was nearly twice the measured one, while in 14 insulators without moments, half of 62 measured slopes, all under 10 cm⁻¹ per GPa, were met within 0.4."}, "notes": ["A Grüneisen parameter is −d ln ν/d ln V, and a slope is that times the frequency over the bulk modulus, both at zero pressure and 0 K.", "In our tests on 20 non-magnetic metals in r²SCAN, 1.5 times the k-points along each axis changed the highest line's Grüneisen parameter by 3% or less in 18, and by 10 and 14% in the other two.", "In our tests, two codes' Grüneisen parameters differed by up to 0.15 for lines above 170 cm⁻¹, and mostly by up to 0.4 for those from 90 to 150, and none under 90 was compared.", "The k-points can move a metal's low modes far: in our tests a denser mesh raised one by half in one metal, and made a large imaginary one real in another."], "caution": "Some of these results are doubtful; see the notes after them.", "structure": {"cell": {"a": 4.53, "c": 9.102}, "sites": [["Mg", "2a", 0, 0, 0], ["Zr", "2b", 0, 0, 0.5], ["Zr", "4d", 0, 0.5, 0.25], ["N", "4c", 0, 0.5, 0], ["N", "4e", 0, 0, 0.2465]], "relaxed_in": "r²SCAN", "starting_structure": "a calculated one from the Alexandria database"}, "values": {"highest_mode_slope_cm-1_per_GPa": 4.4, "highest_mode_gruneisen_parameter": 1.92, "least_gruneisen_parameter_of_modes_from_50_cm-1": 1.37, "modes": [{"frequency_cm-1": 174, "symmetry": "B1g", "allowed_in": "Raman", "gruneisen_parameter": 2.74, "slope_cm-1_per_GPa": 2.0, "kinetic_energy_and_motion": "Zr 100%"}, {"frequency_cm-1": 206, "symmetry": "Eu", "allowed_in": "infrared", "gruneisen_parameter": 1.51, "slope_cm-1_per_GPa": 1.3, "kinetic_energy_and_motion": "Zr 97%"}, {"frequency_cm-1": 233, "symmetry": "A2u", "allowed_in": "infrared", "gruneisen_parameter": 2.02, "slope_cm-1_per_GPa": 2.0, "kinetic_energy_and_motion": "Zr 95%"}, {"frequency_cm-1": 242, "symmetry": "Eg", "allowed_in": "Raman", "gruneisen_parameter": 1.64, "slope_cm-1_per_GPa": 1.7, "kinetic_energy_and_motion": "Zr 100%"}, {"frequency_cm-1": 299, "symmetry": "Eu", "allowed_in": "infrared", "gruneisen_parameter": 1.58, "slope_cm-1_per_GPa": 2.0, "kinetic_energy_and_motion": "Mg 88%; stretches Mg–N"}, {"frequency_cm-1": 310, "symmetry": "A2u", "allowed_in": "infrared", "gruneisen_parameter": 2.3, "slope_cm-1_per_GPa": 3.0, "kinetic_energy_and_motion": "Mg 85%; stretches Mg–N"}, {"frequency_cm-1": 417, "symmetry": "Eu", "allowed_in": "infrared", "gruneisen_parameter": 1.49, "slope_cm-1_per_GPa": 2.6, "kinetic_energy_and_motion": "N 90%; stretches Mg–N"}, {"frequency_cm-1": 461, "symmetry": "A2u", "allowed_in": "infrared", "gruneisen_parameter": 1.96, "slope_cm-1_per_GPa": 3.8, "kinetic_energy_and_motion": "N 84%; stretches Zr–N"}, {"frequency_cm-1": 486, "symmetry": "A1g", "allowed_in": "Raman", "gruneisen_parameter": 1.37, "slope_cm-1_per_GPa": 2.8, "kinetic_energy_and_motion": "N 100%"}, {"frequency_cm-1": 490, "symmetry": "Eu", "allowed_in": "infrared", "gruneisen_parameter": 1.57, "slope_cm-1_per_GPa": 3.2, "kinetic_energy_and_motion": "N 100%; stretches Zr–N"}, {"frequency_cm-1": 498, "symmetry": "Eu", "allowed_in": "infrared", "gruneisen_parameter": 1.91, "slope_cm-1_per_GPa": 4.0, "kinetic_energy_and_motion": "N 92%; stretches Zr–N"}, {"frequency_cm-1": 499, "symmetry": "Eg", "allowed_in": "Raman", "gruneisen_parameter": 1.68, "slope_cm-1_per_GPa": 3.5, "kinetic_energy_and_motion": "N 100%; stretches Zr–N"}, {"frequency_cm-1": 504, "symmetry": "A2u", "allowed_in": "infrared", "gruneisen_parameter": 1.65, "slope_cm-1_per_GPa": 3.5, "kinetic_energy_and_motion": "N 98%; stretches Zr–N"}, {"frequency_cm-1": 548, "symmetry": "B2u", "allowed_in": "neither Raman nor infrared", "gruneisen_parameter": 1.92, "slope_cm-1_per_GPa": 4.4, "kinetic_energy_and_motion": "N 100%; stretches Zr–N"}], "bulk_modulus_GPa": 239, "percent_change_of_axes_for_1_percent_of_volume": {"a": 0.32, "c": 0.36}}, "ground_state": {"method": "r²SCAN", "program": "dft", "energy_above_hull_meV_per_atom": 14, "magnetic_order": "none"}, "notes_on_the_results": {"notes": ["In frozen waves, with the same functional and other k-points, the mode nearest to the one at 174 cm⁻¹ lies at 200, so that frequency is doubtful.", "If it's really a metal, free electrons largely hide the infrared lines.", "A separate calculation of its harmonic spectrum, by frozen waves, found no imaginary mode at its own wavevectors.", "The remaining notes are on the crystal's structure and ground state.", "The crystal lies 14 meV per atom above another structure of this formula, one from our own calculations in space group Pm-3m."]}, "run_times": {"this_property": ["r²SCAN relaxation in a fixed cell, 5 runs (8 atoms, 972 k-points): from 4 s (1 step) to 36 s (3 steps) on 16 vCPUs, summing to 69 s.", "r²SCAN DFPT Γ-point phonons with their ground state, 3 runs (8 atoms, 972 k-points): 9.0 to 13 min each on 16 vCPUs (Intel Xeon), summing to 32 min.", "Together these used 8.8 vCPU-hours."]}}